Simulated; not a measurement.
{"material": "amorphous Hf₀.₇Si₀.₃O₂ on InGaAs₂", "family": "amorphous insulators on silicon, germanium and other cubic channels", "design": {"channel": "InGaAs2", "host": "Hf", "guest": "Si", "share": 0.3, "nitrogen": 0}, "what": "one periodic stack of amorphous Hf₀.₇Si₀.₃O₂ and InGaAs₂(001), with two interfaces", "formula": "Ga24Hf33In24As40O106Si14", "method": "A stack is periodic, with two abrupt interfaces on InGaAs₂(001), and has no native oxide, interlayer, hydrogen or fixed charge. Both of the channel's faces end in Ga and In. The insulator has just enough extra anions to take the electrons of the faces' cut bonds. The channel is an unstrained, ordered cell of eight atoms, and not a random alloy. The insulator was melted and quenched between the faces by the learned potential PET-MAD, with every mass set to 25 u, under restraints that keep the channel whole, its back bonds free of anions, the anions apart and the film unpolarised. Then r²SCAN relaxed it for up to about eight steps at one k-point, with the channel's inner planes held, and lined up the two sides by the potentials at their atoms. The insulator's edges are medians over 6 cells of the glass alone, which PET-MAD quenched and r²SCAN relaxed. They are from PBE0 with 1/ε∞ of exact exchange, in one snapshot of PET-MAD's zero-point and 300 K vibrations. The channel's edges are HSE06's at r²SCAN's lattice, with the valence edge raised as spin–orbit coupling raises r²SCAN's. The code is our DFT code, but for the channel's lattice and spin–orbit shift and the glass's ε∞, which are VASP's.", "check_against_measurements": {"summary": "This method failed its check, against internal photoemission from one group on 12 channels and photoemission from seven groups on silicon. Between channels, a change in the insulator's conduction edge over the channel's valence edge was 0.68 eV off (root mean square), where 0.5 was allowed and predicting no change gives 0.70. A change of insulator was 0.69 eV off for electrons, against 0.64, and 0.87 for holes, against 0.92. Without silica, both were about twice as far off as predicting no change. Against internal photoemission, the conduction edges of insulators other than silica lay 0.5 eV too low on silicon, on average, and 0.5 eV too high on germanium. Barriers for holes were 0.7 eV too high on average, and Al₂O₃'s and HfO₂'s on silicon 0.9 to 2.3 eV too high. Nine of the alloy channels weren't compared, SiGe among them. The channel's gap, which the barrier for electrons subtracts, is unchecked, as are the density, the permittivity and the bonds.", "properties": {}}, "caveats": ["The potential feels no long-range field, and it sets where the ions near the interface end up, and so the interface's dipole. Melting eight pairs again in r²SCAN moved their mean barriers by up to 0.7 eV, and the standard errors leave that out.", "A stack has a gap if r²SCAN gives it over 0.3 eV at its one k-point. The others are averaged in, and the mean is unsound if they are the majority.", "By our own rule, a cell is partly crystallised if its cations' strongest Bragg peak is over half a perfect crystal's. Glassy ones have 0.15 to 0.4 of it, and some lie between.", "The hybrid's gaps of these glasses can miss those of real films by about 2 eV either way. Silica's is 9.9 eV against a measured 8.9 (Afanas'ev and Stesmans, 2000)."], "against_photoemission": "This very pair wasn't compared. In the check's HfO₂ on InGaAs₂, the insulator's conduction edge over the channel's valence edge is within 0.1 eV of one group's measured value, and the barrier for holes is 0.55 eV above what follows from that group's gap of the insulator. This design may miss by another amount.", "this_stack": {"electron_barrier_ev": 3.367, "hole_barrier_ev": 3.013, "r2scan_gap_at_one_k_point_ev": 1.512}, "mean_of_all_stacks": {"electron_barrier_ev": 3.303, "hole_barrier_ev": 3.077, "percent_with_a_gap": 100.0}, "partly_crystallised": false, "strongest_bragg_peak_of_the_cations": 0.164, "mean_atom_of_the_channel_faces": {"bonds_to_insulator_anions": 2.312, "bonds_to_insulator_cations": 0.125, "bonds_along_the_face": 0.0, "share_with_under_four_bonds": 0.0}, "largest_force_left_ev_angstrom": 0.242, "quench_ps": 13.8, "structure_from_learned_potential": {"lattice_angstrom": [[11.782, 0.0, 0.0], [0.0, 11.782, 0.0], [0.0, 0.0, 31.634]], "sites_fractional": [["Ga", 0.9784, 0.0166, 0.4716], ["In", 0.2652, 0.2615, 0.4693], ["Ga", 0.0272, 0.5369, 0.4584], ["In", 0.2578, 0.7661, 0.4515], ["Ga", 0.5154, 0.9993, 0.4564], ["In", 0.7087, 0.2301, 0.4642], ["Ga", 0.4911, 0.5, 0.4616], ["In", 0.7778, 0.7925, 0.4701], ["As", 0.1158, 0.3713, 0.4217], ["As", 0.3903, 0.1332, 0.419], ["As", 0.1041, 0.8953, 0.4213], ["As", 0.3951, 0.6314, 0.4133], ["As", 0.6155, 0.3816, 0.4181], ["As", 0.8828, 0.1418, 0.4202], ["As", 0.628, 0.8674, 0.4152], ["As", 0.8861, 0.6439, 0.4201], ["Ga", 0.0022, 0.2527, 0.3726], ["In", 0.2526, 0.0074, 0.3734], ["Ga", 0.0037, 0.7576, 0.3719], ["In", 0.2499, 0.4982, 0.3734], ["Ga", 0.5007, 0.2535, 0.371], ["In", 0.7582, 0.0065, 0.3727], ["Ga", 0.5089, 0.7524, 0.3694], ["In", 0.7574, 0.5075, 0.3733], ["As", 0.1151, 0.125, 0.3259], ["As", 0.385, 0.375, 0.3259], ["As", 0.1151, 0.625, 0.3259], ["As", 0.385, 0.875, 0.3259], ["As", 0.6151, 0.125, 0.3259], ["As", 0.885, 0.375, 0.3259], ["As", 0.6151, 0.625, 0.3259], ["As", 0.885, 0.875, 0.3259], ["Ga", 0.0, 0.0, 0.2793], ["In", 0.25, 0.25, 0.2793], ["Ga", 0.0, 0.5, 0.2793], ["In", 0.25, 0.75, 0.2793], ["Ga", 0.5, 0.0, 0.2793], ["In", 0.75, 0.25, 0.2793], ["Ga", 0.5, 0.5, 0.2793], ["In", 0.75, 0.75, 0.2793], ["As", 0.1151, 0.375, 0.2328], ["As", 0.385, 0.125, 0.2328], ["As", 0.1151, 0.875, 0.2328], ["As", 0.385, 0.625, 0.2328], ["As", 0.6151, 0.375, 0.2328], ["As", 0.885, 0.125, 0.2328], ["As", 0.6151, 0.875, 0.2328], ["As", 0.885, 0.625, 0.2328], ["Ga", 0.0, 0.25, 0.1862], ["In", 0.25, 0.0, 0.1862], ["Ga", 0.0, 0.75, 0.1862], ["In", 0.25, 0.5, 0.1862], ["Ga", 0.5, 0.25, 0.1862], ["In", 0.75, 0.0, 0.1862], ["Ga", 0.5, 0.75, 0.1862], ["In", 0.75, 0.5, 0.1862], ["As", 0.1151, 0.125, 0.1397], ["As", 0.385, 0.375, 0.1397], ["As", 0.1151, 0.625, 0.1397], ["As", 0.385, 0.875, 0.1397], ["As", 0.6151, 0.125, 0.1397], ["As", 0.885, 0.375, 0.1397], ["As", 0.6151, 0.625, 0.1397], ["As", 0.885, 0.875, 0.1397], ["Ga", 0.9948, 0.0006, 0.0887], ["In", 0.2498, 0.2513, 0.096], ["Ga", 0.0011, 0.4984, 0.0914], ["In", 0.2485, 0.7525, 0.0909], ["Ga", 0.5015, 0.996, 0.0959], ["In", 0.7567, 0.2456, 0.0884], ["Ga", 0.5048, 0.4956, 0.0949], ["In", 0.7477, 0.7554, 0.09], ["As", 0.1219, 0.3652, 0.046], ["As", 0.3998, 0.1342, 0.0537], ["As", 0.1249, 0.8856, 0.0406], ["As", 0.3866, 0.6147, 0.0474], ["As", 0.6076, 0.3716, 0.0477], ["As", 0.8769, 0.1102, 0.035], ["As", 0.5999, 0.8813, 0.0434], ["As", 0.8868, 0.6268, 0.0439], ["Ga", 0.0221, 0.228, 0.9966], ["In", 0.2522, 0.0534, 0.0033], ["Ga", 0.0256, 0.737, 0.9999], ["In", 0.2783, 0.4698, 0.0002], ["Ga", 0.4891, 0.2447, 0.9933], ["In", 0.695, 0.0073, 0.9836], ["Ga", 0.4954, 0.7348, 0.0002], ["In", 0.7221, 0.5154, 0.0039], ["O", 0.0385, 0.435, 0.5887], ["O", 0.1762, 0.5921, 0.7445], ["O", 0.8077, 0.225, 0.907], ["O", 0.6302, 0.0121, 0.9166], ["O", 0.1406, 0.7587, 0.7868], ["Si", 0.1445, 0.1162, 0.5509], ["O", 0.3771, 0.3451, 0.6008], ["O", 0.7864, 0.6547, 0.697], ["O", 0.8885, 0.721, 0.7714], ["O", 0.209, 0.3449, 0.7318], ["O", 0.8082, 0.1231, 0.5942], ["O", 0.4174, 0.9103, 0.6713], ["O", 0.5952, 0.2333, 0.6184], ["O", 0.4106, 0.9025, 0.4818], ["O", 0.4424, 0.5323, 0.9007], ["O", 0.3472, 0.6487, 0.8409], ["O", 0.1515, 0.6476, 0.5799], ["O", 0.224, 0.8134, 0.6308], ["O", 0.0137, 0.5301, 0.5175], ["Hf", 0.2097, 0.5833, 0.5299], ["O", 0.7642, 0.912, 0.5786], ["Hf", 0.5453, 0.4685, 0.7409], ["O", 0.6368, 0.0156, 0.643], ["O", 0.4263, 0.3987, 0.6917], ["O", 0.9916, 0.5538, 0.9223], ["O", 0.7137, 0.8343, 0.8047], ["Si", 0.1485, 0.8939, 0.8012], ["Hf", 0.0256, 0.6809, 0.734], ["Hf", 0.4348, 0.2589, 0.6551], ["Hf", 0.2957, 0.6759, 0.7797], ["O", 0.7779, 0.2575, 0.811], ["O", 0.2641, 0.2292, 0.6503], ["O", 0.4138, 0.7591, 0.9502], ["O", 0.3713, 0.5726, 0.5714], ["O", 0.1786, 0.0234, 0.5875], ["Hf", 0.466, 0.7453, 0.6877], ["Hf", 0.8229, 0.7496, 0.5834], ["Hf", 0.2772, 0.4835, 0.709], ["O", 0.125, 0.2571, 0.8768], ["O", 0.0626, 0.3246, 0.6553], ["Hf", 0.8895, 0.8302, 0.826], ["O", 0.0918, 0.156, 0.7224], ["O", 0.8121, 0.9008, 0.8743], ["O", 0.3154, 0.1474, 0.7382], ["O", 0.7441, 0.8475, 0.9615], ["O", 0.3653, 0.181, 0.9617], ["O", 0.3271, 0.6413, 0.6827], ["O", 0.2482, 0.171, 0.5241], ["O", 0.6136, 0.7572, 0.8976], ["O", 0.3601, 0.795, 0.7417], ["O", 0.4544, 0.887, 0.865], ["Hf", 0.4751, 0.1634, 0.7692], ["Si", 0.1969, 0.2174, 0.7483], ["O", 0.8718, 0.2267, 0.716], ["O", 0.6739, 0.0863, 0.8426], ["Hf", 0.6533, 0.1822, 0.9057], ["O", 0.528, 0.5401, 0.5171], ["O", 0.4192, 0.0834, 0.8222], ["O", 0.9956, 0.314, 0.8084], ["O", 0.7442, 0.4367, 0.9489], ["O", 0.5608, 0.3229, 0.8979], ["O", 0.6861, 0.6861, 0.6109], ["O", 0.3798, 0.3971, 0.4827], ["O", 0.8481, 0.949, 0.4944], ["O", 0.9862, 0.3322, 0.9585], ["O", 0.8531, 0.0553, 0.7848], ["Si", 0.9418, 0.4965, 0.56], ["Hf", 0.4453, 0.7234, 0.8929], ["O", 0.6183, 0.1778, 0.9694], ["Hf", 0.6542, 0.9183, 0.8639], ["O", 0.4522, 0.7158, 0.6222], ["O", 0.5657, 0.319, 0.5355], ["O", 0.4319, 0.0962, 0.6193], ["O", 0.1361, 0.6241, 0.9855], ["O", 0.9453, 0.7087, 0.8625], ["O", 0.8606, 0.4291, 0.8583], ["O", 0.922, 0.6057, 0.5933], ["O", 0.59, 0.0593, 0.5617], ["Si", 0.458, 0.3966, 0.9162], ["O", 0.4733, 0.9924, 0.7482], ["Si", 0.9299, 0.6802, 0.9116], ["Hf", 0.0126, 0.5188, 0.6473], ["Hf", 0.4263, 0.4113, 0.5453], ["O", 0.0265, 0.927, 0.8189], ["O", 0.3423, 0.3437, 0.8931], ["Hf", 0.6096, 0.007, 0.7088], ["O", 0.3105, 0.7317, 0.5145], ["O", 0.26, 0.9051, 0.8317], ["O", 0.102, 0.2133, 0.5858], ["Hf", 0.8541, 0.3938, 0.7147], ["Si", 0.867, 0.3644, 0.8146], ["O", 0.5319, 0.7682, 0.5345], ["O", 0.047, 0.0713, 0.5189], ["Hf", 0.6947, 0.3279, 0.5725], ["O", 0.848, 0.4548, 0.6512], ["Si", 0.5677, 0.0968, 0.6092], ["O", 0.2356, 0.4177, 0.544], ["O", 0.8384, 0.4409, 0.7737], ["O", 0.7921, 0.7109, 0.5257], ["O", 0.6847, 0.4225, 0.7038], ["Si", 0.1203, 0.3082, 0.8299], ["O", 0.6152, 0.4785, 0.5988], ["O", 0.9866, 0.5116, 0.7113], ["O", 0.1831, 0.4331, 0.8306], ["O", 0.5581, 0.6, 0.6889], ["O", 0.9897, 0.766, 0.9444], ["O", 0.8255, 0.4293, 0.5535], ["Hf", 0.2822, 0.6542, 0.6221], ["Hf", 0.7173, 0.7215, 0.7513], ["O", 0.7665, 0.2192, 0.5252], ["O", 0.1611, 0.6157, 0.4688], ["Hf", 0.8702, 0.3791, 0.919], ["Hf", 0.926, 0.0766, 0.7279], ["Hf", 0.8197, 0.9961, 0.633], ["O", 0.7883, 0.0016, 0.6996], ["O", 0.4435, 0.3925, 0.9678], ["Hf", 0.5443, 0.6374, 0.5741], ["O", 0.2038, 0.4958, 0.6451], ["O", 0.7979, 0.6559, 0.9223], ["Hf", 0.3164, 0.9611, 0.6182], ["Hf", 0.1954, 0.3542, 0.6036], ["O", 0.6395, 0.0693, 0.4808], ["O", 0.5167, 0.1593, 0.6988], ["O", 0.5134, 0.3257, 0.7729], ["O", 0.6224, 0.6579, 0.9739], ["O", 0.2052, 0.0002, 0.6716], ["Si", 0.3587, 0.9879, 0.8518], ["Si", 0.744, 0.1288, 0.8006], ["O", 0.3738, 0.8998, 0.5655], ["O", 0.6497, 0.1147, 0.7624], ["Hf", 0.0706, 0.8631, 0.6581], ["O", 0.2988, 0.0571, 0.89], ["O", 0.1892, 0.6398, 0.8993], ["O", 0.1865, 0.2182, 0.799], ["Hf", 0.2742, 0.5073, 0.8747], ["O", 0.9797, 0.0413, 0.6607], ["Hf", 0.3188, 0.967, 0.7236], ["Hf", 0.1066, 0.1634, 0.6543], ["Hf", 0.2464, 0.1983, 0.9163], ["O", 0.9283, 0.852, 0.6228], ["O", 0.1394, 0.1486, 0.9655], ["Si", 0.1239, 0.5761, 0.938], ["Si", 0.6982, 0.7355, 0.9406], ["Hf", 0.7447, 0.0495, 0.5375], ["O", 0.6257, 0.596, 0.7709], ["O", 0.6121, 0.8274, 0.7144], ["O", 0.3875, 0.5429, 0.7558], ["O", 0.0568, 0.6826, 0.6675], ["O", 0.1846, 0.9656, 0.7603], ["O", 0.2039, 0.4609, 0.9372], ["Hf", 0.7011, 0.5542, 0.6577], ["O", 0.0205, 0.8508, 0.7162], ["Si", 0.411, 0.8279, 0.5253]]}, "structure_after_r2scan": {"lattice_angstrom": [[11.782, 0.0, 0.0], [0.0, 11.782, 0.0], [0.0, 0.0, 31.634]], "sites_fractional": [["Ga", 0.9696, 0.0142, 0.4701], ["In", 0.2569, 0.2848, 0.4837], ["Ga", 0.0229, 0.5257, 0.461], ["In", 0.2447, 0.7579, 0.4529], ["Ga", 0.5035, 0.9999, 0.4522], ["In", 0.6929, 0.2321, 0.4719], ["Ga", 0.4928, 0.5041, 0.4675], ["In", 0.7745, 0.7745, 0.4663], ["As", 0.117, 0.3678, 0.4233], ["As", 0.3779, 0.1464, 0.4243], ["As", 0.0999, 0.894, 0.4213], ["As", 0.3909, 0.6285, 0.4159], ["As", 0.6092, 0.3814, 0.4211], ["As", 0.8727, 0.1474, 0.4224], ["As", 0.6229, 0.8651, 0.4146], ["As", 0.8911, 0.637, 0.4184], ["Ga", 0.9997, 0.2495, 0.3737], ["In", 0.2525, 0.0097, 0.3753], ["Ga", 0.0038, 0.757, 0.3712], ["In", 0.2483, 0.4949, 0.3739], ["Ga", 0.4964, 0.2523, 0.3729], ["In", 0.7573, 0.0063, 0.3735], ["Ga", 0.504, 0.7489, 0.3697], ["In", 0.7541, 0.5034, 0.3741], ["As", 0.1151, 0.125, 0.3259], ["As", 0.385, 0.375, 0.3259], ["As", 0.1151, 0.625, 0.3259], ["As", 0.385, 0.875, 0.3259], ["As", 0.6151, 0.125, 0.3259], ["As", 0.885, 0.375, 0.3259], ["As", 0.6151, 0.625, 0.3259], ["As", 0.885, 0.875, 0.3259], ["Ga", 0.0, 0.0, 0.2793], ["In", 0.25, 0.25, 0.2793], ["Ga", 0.0, 0.5, 0.2793], ["In", 0.25, 0.75, 0.2793], ["Ga", 0.5, 0.0, 0.2793], ["In", 0.75, 0.25, 0.2793], ["Ga", 0.5, 0.5, 0.2793], ["In", 0.75, 0.75, 0.2793], ["As", 0.1151, 0.375, 0.2328], ["As", 0.385, 0.125, 0.2328], ["As", 0.1151, 0.875, 0.2328], ["As", 0.385, 0.625, 0.2328], ["As", 0.6151, 0.375, 0.2328], ["As", 0.885, 0.125, 0.2328], ["As", 0.6151, 0.875, 0.2328], ["As", 0.885, 0.625, 0.2328], ["Ga", 0.0, 0.25, 0.1862], ["In", 0.25, 0.0, 0.1862], ["Ga", 0.0, 0.75, 0.1862], ["In", 0.25, 0.5, 0.1862], ["Ga", 0.5, 0.25, 0.1862], ["In", 0.75, 0.0, 0.1862], ["Ga", 0.5, 0.75, 0.1862], ["In", 0.75, 0.5, 0.1862], ["As", 0.1151, 0.125, 0.1397], ["As", 0.385, 0.375, 0.1397], ["As", 0.1151, 0.625, 0.1397], ["As", 0.385, 0.875, 0.1397], ["As", 0.6151, 0.125, 0.1397], ["As", 0.885, 0.375, 0.1397], ["As", 0.6151, 0.625, 0.1397], ["As", 0.885, 0.875, 0.1397], ["Ga", 0.9936, 0.0008, 0.0885], ["In", 0.2465, 0.2544, 0.0961], ["Ga", 0.9989, 0.4996, 0.0917], ["In", 0.2478, 0.7521, 0.0909], ["Ga", 0.5013, 0.9961, 0.0959], ["In", 0.7561, 0.2446, 0.0885], ["Ga", 0.5066, 0.4927, 0.0946], ["In", 0.7475, 0.754, 0.09], ["As", 0.1125, 0.3633, 0.0463], ["As", 0.3945, 0.1329, 0.0549], ["As", 0.1219, 0.8822, 0.0402], ["As", 0.381, 0.6075, 0.0488], ["As", 0.6038, 0.3648, 0.0471], ["As", 0.8705, 0.1044, 0.0356], ["As", 0.5946, 0.8747, 0.0442], ["As", 0.8825, 0.6234, 0.0435], ["Ga", 0.0143, 0.2236, 0.9977], ["In", 0.2514, 0.046, 0.0035], ["Ga", 0.0195, 0.7341, 0.9998], ["In", 0.2675, 0.4665, 0.0012], ["Ga", 0.4782, 0.2301, 0.9927], ["In", 0.6833, 0.9972, 0.9829], ["Ga", 0.4898, 0.7244, 0.0016], ["In", 0.7208, 0.5077, 0.0034], ["O", 0.0278, 0.4142, 0.5898], ["O", 0.1621, 0.5766, 0.7429], ["O", 0.7928, 0.2096, 0.9088], ["O", 0.6149, 0.9988, 0.9171], ["O", 0.1257, 0.7414, 0.7869], ["Si", 0.1187, 0.1011, 0.5571], ["O", 0.3647, 0.3308, 0.5955], ["O", 0.7673, 0.6489, 0.6965], ["O", 0.872, 0.7118, 0.7714], ["O", 0.1919, 0.3277, 0.7316], ["O", 0.7995, 0.1328, 0.6071], ["O", 0.4071, 0.8994, 0.6718], ["O", 0.5753, 0.2259, 0.6189], ["O", 0.4027, 0.9085, 0.4812], ["O", 0.4293, 0.519, 0.9028], ["O", 0.3356, 0.6297, 0.8396], ["O", 0.1601, 0.6155, 0.5729], ["O", 0.2133, 0.794, 0.6291], ["O", 0.9602, 0.4953, 0.5123], ["Hf", 0.2456, 0.5629, 0.5258], ["O", 0.7606, 0.9077, 0.5793], ["Hf", 0.5339, 0.4528, 0.74], ["O", 0.6217, 0.0066, 0.6432], ["O", 0.411, 0.3829, 0.6904], ["O", 0.9863, 0.5504, 0.9218], ["O", 0.6918, 0.8182, 0.806], ["Si", 0.134, 0.8758, 0.8015], ["Hf", 0.0099, 0.668, 0.7335], ["Hf", 0.4102, 0.2446, 0.6542], ["Hf", 0.2811, 0.6571, 0.7785], ["O", 0.7664, 0.2349, 0.8116], ["O", 0.2354, 0.2268, 0.6487], ["O", 0.4048, 0.745, 0.9521], ["O", 0.3777, 0.5597, 0.5718], ["O", 0.1627, 0.998, 0.5862], ["Hf", 0.4497, 0.7309, 0.6875], ["Hf", 0.8221, 0.7395, 0.5832], ["Hf", 0.2614, 0.4663, 0.7068], ["O", 0.1095, 0.2419, 0.8794], ["O", 0.0021, 0.3183, 0.669], ["Hf", 0.871, 0.8221, 0.8253], ["O", 0.075, 0.1389, 0.7281], ["O", 0.7932, 0.8882, 0.8746], ["O", 0.2982, 0.132, 0.7393], ["O", 0.7315, 0.8367, 0.962], ["O", 0.3602, 0.1593, 0.96], ["O", 0.3151, 0.6213, 0.6807], ["O", 0.219, 0.1891, 0.5411], ["O", 0.5977, 0.7429, 0.8991], ["O", 0.3427, 0.7779, 0.7404], ["O", 0.4368, 0.8724, 0.8668], ["Hf", 0.4582, 0.1487, 0.7693], ["Si", 0.1824, 0.203, 0.7514], ["O", 0.8526, 0.1968, 0.7201], ["O", 0.6529, 0.0711, 0.8423], ["Hf", 0.6385, 0.1675, 0.905], ["O", 0.5515, 0.5435, 0.5204], ["O", 0.4022, 0.0669, 0.8228], ["O", 0.9853, 0.2869, 0.8092], ["O", 0.7372, 0.4284, 0.948], ["O", 0.5467, 0.3096, 0.8999], ["O", 0.6845, 0.6772, 0.6105], ["O", 0.3842, 0.4171, 0.4984], ["O", 0.843, 0.9324, 0.4904], ["O", 0.9723, 0.3254, 0.9594], ["O", 0.8303, 0.0251, 0.7869], ["Si", 0.9298, 0.4748, 0.5603], ["Hf", 0.428, 0.7095, 0.8945], ["O", 0.609, 0.1656, 0.9696], ["Hf", 0.6354, 0.9026, 0.8637], ["O", 0.4407, 0.7117, 0.6222], ["O", 0.5997, 0.2994, 0.534], ["O", 0.4148, 0.0834, 0.6187], ["O", 0.1288, 0.6201, 0.9861], ["O", 0.9326, 0.7042, 0.8625], ["O", 0.8508, 0.4085, 0.8561], ["O", 0.917, 0.5912, 0.5908], ["O", 0.59, 0.0614, 0.5632], ["Si", 0.4435, 0.3836, 0.9176], ["O", 0.4569, 0.9778, 0.7491], ["Si", 0.9209, 0.6746, 0.9117], ["Hf", 0.0016, 0.507, 0.6474], ["Hf", 0.4835, 0.404, 0.5579], ["O", 0.0123, 0.9136, 0.8183], ["O", 0.328, 0.331, 0.8942], ["Hf", 0.5897, 0.9899, 0.7082], ["O", 0.3208, 0.7272, 0.5132], ["O", 0.2434, 0.8866, 0.8331], ["O", 0.0665, 0.1897, 0.5942], ["Hf", 0.8499, 0.3678, 0.7101], ["Si", 0.8574, 0.3407, 0.8126], ["O", 0.5344, 0.7803, 0.5343], ["O", 0.0368, 0.0634, 0.5192], ["Hf", 0.7246, 0.2659, 0.5767], ["O", 0.8322, 0.4506, 0.6503], ["Si", 0.5514, 0.0882, 0.61], ["O", 0.1925, 0.4023, 0.5336], ["O", 0.8344, 0.411, 0.7701], ["O", 0.7819, 0.7137, 0.5262], ["O", 0.6751, 0.4077, 0.7032], ["Si", 0.1072, 0.2926, 0.8323], ["O", 0.5825, 0.4803, 0.6019], ["O", 0.9665, 0.5082, 0.711], ["O", 0.1627, 0.4205, 0.8339], ["O", 0.5427, 0.5865, 0.6904], ["O", 0.9805, 0.7611, 0.9445], ["O", 0.8162, 0.398, 0.5645], ["Hf", 0.2733, 0.6345, 0.6198], ["Hf", 0.7006, 0.7066, 0.7517], ["O", 0.7862, 0.1755, 0.5265], ["O", 0.1509, 0.6104, 0.4756], ["Hf", 0.8586, 0.3634, 0.9177], ["Hf", 0.9109, 0.048, 0.7306], ["Hf", 0.8077, 0.9873, 0.6355], ["O", 0.7716, 0.977, 0.7005], ["O", 0.4274, 0.3768, 0.9692], ["Hf", 0.5419, 0.6485, 0.5739], ["O", 0.1873, 0.4724, 0.6437], ["O", 0.7896, 0.6478, 0.9233], ["Hf", 0.302, 0.944, 0.6178], ["Hf", 0.1843, 0.3277, 0.59], ["O", 0.6271, 0.0628, 0.4807], ["O", 0.4916, 0.1439, 0.6982], ["O", 0.4989, 0.3107, 0.7725], ["O", 0.6154, 0.6474, 0.9757], ["O", 0.1921, 0.9825, 0.6718], ["Si", 0.3411, 0.9719, 0.8524], ["Si", 0.7257, 0.1091, 0.8001], ["O", 0.3695, 0.8976, 0.5649], ["O", 0.6323, 0.0987, 0.7616], ["Hf", 0.0616, 0.8527, 0.6583], ["O", 0.2802, 0.04, 0.8907], ["O", 0.1896, 0.636, 0.9011], ["O", 0.1835, 0.2088, 0.8023], ["Hf", 0.2622, 0.4958, 0.875], ["O", 0.9663, 0.0317, 0.6639], ["Hf", 0.3033, 0.9528, 0.7234], ["Hf", 0.0752, 0.1723, 0.6615], ["Hf", 0.2347, 0.1839, 0.9168], ["O", 0.9193, 0.8441, 0.6237], ["O", 0.1341, 0.1457, 0.9686], ["Si", 0.1172, 0.573, 0.9383], ["Si", 0.6869, 0.7246, 0.9407], ["Hf", 0.7296, 0.0168, 0.5305], ["O", 0.6149, 0.5765, 0.7715], ["O", 0.5927, 0.8125, 0.7159], ["O", 0.3729, 0.5259, 0.7543], ["O", 0.0473, 0.6717, 0.667], ["O", 0.1725, 0.9482, 0.7612], ["O", 0.1934, 0.4553, 0.9381], ["Hf", 0.6864, 0.5424, 0.6584], ["O", 0.0047, 0.841, 0.7161], ["Si", 0.4102, 0.8322, 0.5235]]}, "definitions": "The barrier for holes is the channel's valence edge less the insulator's, and that for electrons is the insulator's conduction edge less the channel's. By our own rule, the glass's valence edge passes over one filled level for every 20 anions, which in oxides usually puts it 0.2 to 0.7 eV under the highest, and with nitrogen can put it further. Its conduction edge passes over up to as many empty levels that are spread over fewer than ten atoms.", "run_times": ["r²SCAN and HSE06 on the channel's crystal in our DFT code (8 atoms): 279 s on 16 vCPUs (AMD EPYC).", "melt, quench and vibrations of the glass with PET-MAD, 6 runs (102 atoms): 1,969 to 2,621 s each on 4 vCPUs (AMD EPYC).", "r²SCAN relaxation of the glass in our DFT code, 6 runs (102 atoms): 174 to 953 s each on 16 vCPUs (AMD EPYC, Intel Xeon).", "levels of the glass in our DFT code, once with HSE06 and twice with dielectric-dependent PBE0, 6 runs (102 atoms): 341 to 704 s each on 16 vCPUs (AMD EPYC, Intel Xeon).", "melt and quench of the insulator on the channel with PET-MAD, 10 runs (241 atoms): 587 to 2,357 s each on 16 vCPUs (AMD EPYC, Intel Xeon).", "r²SCAN relaxation of the stack in our DFT code, 10 runs (241 atoms): 244 to 782 s each on 16 vCPUs (AMD EPYC, Intel Xeon)."]}